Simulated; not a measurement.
{"formula": "AuBe", "space_group": "P2_13", "property": "Seebeck coefficient against doping and temperature", "of": {"carriers": "electrons"}, "method": {"name": "Boltzmann equation at a constant relaxation time, on r²SCAN's bands with spin–orbit coupling", "program": "The DFT code and BoltzTraP2 26.3.1", "known_error": "In our tests on six undoped semimetals at 300 K, it had the wrong sign in four, and missed the measured coefficients by 9 to 177 μV/K. In later tests with the DFT code on ScAs and WSi₂, whose bands overlap by over 1 eV, it had the right signs, and missed their small coefficients by up to 7 μV/K. Our only test on a doped crystal whose bands overlap by over 0.1 eV in r²SCAN was Cu₃SbSe₄, which is really a semiconductor, and there it missed measured coefficients by up to 340 μV/K."}, "notes": ["Each mass is that of one parabolic band with as many electrons and the same conductivity or Seebeck coefficient. Those are of the electrons alone, and count the undoped crystal's own among them.", "While one sign of carrier conducts, the coefficient depends on how the relaxation time changes with energy, and not on its length. The second set of values has scattering in proportion to the density of states, which in doped crystals missed measurements by more, nearly always falling short, and sometimes had the wrong sign. Among undoped semimetals it had the measured sign in CoSi, NbP, NbAs, TaAs and ScAs, but on r²SCAN's bands not in Fe₂VAl.", "Doping only moves the Fermi level in the static crystal's bands, which is crude at 10²¹ per cm³. Phonon drag and polarons are left out, and whether the crystal can be so doped or so heated isn't calculated."], "caution": "Some of these results are doubtful; see the notes after them.", "values": {"seebeck_coefficient_microvolt_per_K": null}, "structure": {"cell": {"a": 4.687}, "sites": [["Au", "4a", 0.0956, 0.0956, 0.0956], ["Be", "4a", 0.4039, 0.4039, 0.4039]], "relaxed_in": "r²SCAN", "starting_structure": "a measured one from the Crystallography Open Database"}, "ground_state": {"method": "r²SCAN", "program": "dft", "energy_above_hull_meV_per_atom": 0, "magnetic_order": "none"}, "notes_on_the_results": {"notes": ["The interpolation misses further points by about 14 meV, which is more than our check allows. So the figures are only a guide, and aren't counted as this crystal's values.", "The undoped crystal's own electrons and holes change the coefficient by 10 μV/K or more up to 10²¹ per cm³ at 300 K, up to 10²¹ at 600 K and up to 10²¹ at 900 K, and the second set's often at heavier doping and lower temperature too. Those values, of which some even have their sign reversed, hang on the overlap, and on giving electrons and holes the same relaxation time. r²SCAN can close a real gap.", "The bands have an overlap of 1.98 eV, against an overlap of 2.17 eV without spin–orbit coupling. A narrow gap or an overlap can change much with the method, and these results with it.", "Within 0.3 eV of their bottom, the conduction bands have minima at R (one valley, shared by 2 bands). Valleys with a barrier of under 15 meV between them count as one.", "BoltzTraP2 interpolated the bands from 720 k-points that symmetry leaves distinct, and misses further points in and around the overlap by about 14 meV.", "If the real crystal has a gap, even HSE06 may leave it too narrow or closed, since the structure was relaxed without one, which can move the bonds that set it.", "The undoped values hang on the overlap, and the coefficient above all on the assumption that electrons and holes have the same relaxation time. At 600 and 900 K the two sets disagree even in its sign, so the bands alone don't settle it.", "No doping that was calculated gives the coefficient the carriers' own sign, so they have no power factor.", "The remaining notes are on the crystal's structure and ground state.", "Learned potentials relaxed some other structures of this formula and put them higher, and DFT didn't calculate them, so one may still be lower."]}, "run_times": {"this_property": ["r²SCAN+SOC single point with band energies, 4 runs (8 atoms, 500 k-points): from 11 s (bands at 35 k-points) to 33 s (bands at 264 k-points) on 16 vCPUs (AMD EPYC), summing to 87 s.", "BoltzTraP2, band interpolation and Boltzmann transport (8 atoms, 14 bands, 720 irreducible k-points): 31 s on 4 vCPUs (Intel Xeon).", "BoltzTraP2, band interpolation and search for valleys (8 atoms, 14 bands, 720 irreducible k-points): 32 s on 4 vCPUs (Intel Xeon).", "Together these used 27 vCPU-minutes."]}}